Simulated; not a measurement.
{"formula": "CaLaAu2Zn2", "space_group": "P-3m1", "property": "orbital make-up of the electronic states", "method": {"name": "r²SCAN, with Löwdin's projections of the states", "program": "our DFT code", "known_error": "In our tests on 61 crystals, our DFT code and VASP agreed within 0.05 eV on a centre and 1 point on a share nine times in ten, but another choice of orbitals often changes a share by 10 to 60% of itself, and typically moves a centre by 0.1 eV, or by 0.3 for an early metal's d and 0.7 for a metal's p."}, "notes": ["Our DFT code projects the states on free atoms' orbitals, made orthogonal by Löwdin's method, and our own script averages over energy, so counts and shares are approximate.", "A shell's centre is the mean energy of the middle 80% of its filled states, over all its element's atoms, and its marks are the means around their 10% and 90% points. Its count includes its share of the bonds, so a formally empty shell has one too.", "In our tests against measurement (in arXiv:1505.05245 and arXiv:2007.11150), r²SCAN put the d states of Zn and Cd 1.6 to 3.2 eV too high.", "Energies are from the Fermi level, and states are counted down to −12 eV, or −17 for La 5d and Zn 3d. A shell may have gaps between its marks, so its centre is a mean and needn't be a level. Weight in a distant band can pull a mark far out, and the centre too.", "Densities of states are of both spins, and are converged to about 5%, except beside narrow peaks and in dips. Those at the Fermi level are averaged over about 0.1 eV, so beside a steep edge they take in its tail.", "The empty d shell of Ca is projected on for the shares, and not for the counts.", "The d shells of Ca and La are wide enough to take in part of the neighbours' states, so their weight in the filled states and at the Fermi level can be too high.", "The f shell of La is empty in the free atom, so its count is mixed in from other states, and its weight in the filled states and at the Fermi level depends much on the projection.", "These states are calculated without spin–orbit coupling, which would split Au 5d."], "caution": "Some of these results are doubtful; see the notes after them.", "values": {"filled_shells": {"La 5d": {"electrons_per_atom": 2.5, "centre_eV": -2.35, "lower_mark_eV": -5.9, "upper_mark_eV": -0.2}, "La 4f": {"electrons_per_atom": 0.2, "centre_eV": -1.97, "lower_mark_eV": -5.4, "upper_mark_eV": -0.1}, "Au 5d": {"electrons_per_atom": 9.7, "centre_eV": -4.89, "lower_mark_eV": -5.9, "upper_mark_eV": -4.3}, "Zn 3d": {"electrons_per_atom": 10.0, "centre_eV": -7.5, "lower_mark_eV": -7.7, "upper_mark_eV": -7.0}}, "states_at_the_fermi_level_per_eV_per_atom": 0.61, "mean_states_per_eV_per_atom_in_ranges_from_the_fermi_level": {"−1.5 to 0 eV": 0.41, "−0.3 to 0 eV": 0.52, "0 to 0.3 eV": 0.8, "0 to 1.5 eV": 0.62}, "shares_at_the_fermi_level_percent": {"La 5d": 31, "Ca 3d": 13, "La 4f": 4, "Au 5d": 3, "the rest": 49}, "states_at_the_fermi_level_per_eV_per_atom_of_its_element": {"Ca 3d": 0.48, "La 5d": 1.13, "La 4f": 0.14, "Au 5d": 0.05, "Zn 3d": 0.006}}, "structure": {"cell": {"a": 4.547, "c": 7.589}, "sites": [["Ca", "1a", 0, 0, 0], ["La", "1b", 0, 0, 0.5], ["Au", "2d", "1/3", "2/3", 0.2422], ["Zn", "2d", "1/3", "2/3", 0.764]], "relaxed_in": "r²SCAN", "starting_structure": "a calculated one from the Alexandria database"}, "ground_state": {"method": "r²SCAN", "program": "our DFT code", "energy_above_hull_meV_per_atom": 18, "magnetic_order": "none"}, "notes_on_the_results": {"notes": ["Within 1.5 eV of the Fermi level the density of states, per eV and atom and averaged over about 0.1 eV, is highest (0.95) at the upper end of that range. Within 1.5 eV of the Fermi level it is lowest (0.20) at −1.25 eV.", "The rest of the states lies in shells that aren't named, such as most elements' outer s, or in no orbital, as between the atoms. At the Fermi level it is so large that the named shells are a poor description. Most metals' empty p shells aren't projected on, so their neighbours' counts and shares take in part of that weight."]}, "run_times": {"this_property": ["Our DFT code, r²SCAN single point with density of states, 2 runs (6 atoms, 405 k-points, 2,601-point k-mesh for the density of states): 13 to 15 s each on 16 vCPUs (AMD EPYC).", "Of these, the runs added for the analysis of the shells (methods run: r²SCAN) used 4.0 vCPU-minutes.", "Of these, the runs added for the analysis of the Fermi level (methods run: r²SCAN) used 3.5 vCPU-minutes.", "A calculation may also rest on runs that weren't added for it."]}}